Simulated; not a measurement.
{"formula": "AuGeAs", "space_group": "C2", "property": "Seebeck coefficient against doping and temperature", "of": {"carriers": "holes"}, "method": {"name": "Boltzmann equation at a constant relaxation time, on r²SCAN's bands with spin–orbit coupling", "program": "The DFT code and BoltzTraP2 26.3.1", "known_error": "In our tests on 18 doped crystals with gaps under 1 eV in r²SCAN, it missed 76 measured coefficients by 24 μV/K in the median, and nine in ten by under 100."}, "notes": ["BoltzTraP2 interpolated the bands from 611 k-points that symmetry leaves distinct, and misses further points near the edges by about 3 meV.", "Each mass is that of one parabolic band with as many holes and the same conductivity or Seebeck coefficient. Those are of the holes alone, and count the undoped crystal's own among them.", "While one sign of carrier conducts, the coefficient depends on how the relaxation time changes with energy, and not on its length. The second set of values has scattering in proportion to the density of states, which in doped crystals missed measurements by more, nearly always falling short, and sometimes had the wrong sign.", "Doping only moves the Fermi level in the static crystal's bands, which is crude at 10²¹ per cm³. Phonon drag and polarons are left out, and whether the crystal can be so doped or so heated isn't calculated."], "caution": "Some of these results are doubtful; see the notes after them.", "structure": {"cell": {"a": 7.51, "b": 6.267, "c": 6.338, "beta": 118.85}, "sites": [["Au", "4c", 0.2486, 0, 0.2468], ["Ge", "4c", 0.1858, 0.3693, 0.0791], ["As", "4c", 0.1853, 0.1255, 0.5851]], "relaxed_in": "r²SCAN", "starting_structure": "a calculated one from the Materials Project"}, "values": {"net_doping_per_cm3": [1e+18, 1e+19, 1e+20, 1e+21], "seebeck_coefficient_microvolt_per_K": {"300 K": [433, 246, 98, 42], "600 K": [72, 310, 184, 81], "900 K": [22, 117, 236, 113]}, "seebeck_coefficient_with_scattering_by_density_of_states_microvolt_per_K": {"300 K": [350, 176, 50, -3], "600 K": [-19, 207, 98, 7], "900 K": [-3, 53, 130, 24]}, "seebeck_coefficient_by_axis_microvolt_per_K": {"best conducting": {"300 K": [433, 245, 94, 34], "600 K": [189, 319, 170, 68], "900 K": [98, 176, 222, 100]}, "second": {"300 K": [430, 249, 109, 49], "600 K": [-92, 288, 213, 92], "900 K": [-63, 40, 259, 126]}, "third": {"300 K": [444, 267, 126, 65], "600 K": [-173, 277, 243, 116], "900 K": [-130, -29, 283, 148]}}, "conductivity_over_relaxation_time_1e18_per_ohm_m_s": {"300 K": [0.12, 1.2, 12, 86], "600 K": [0.55, 1.3, 11, 81], "900 K": [2.8, 2.9, 10, 75]}, "conductivity_over_relaxation_time_by_axis_1e18_per_ohm_m_s": {"best conducting": {"300 K": [0.29, 2.9, 27, 150], "600 K": [0.99, 2.8, 24, 140], "900 K": [4.7, 5.4, 20, 130]}, "second": {"300 K": [0.072, 0.71, 7.0, 84], "600 K": [0.51, 0.84, 7.5, 78], "900 K": [2.7, 2.6, 7.8, 71]}, "third": {"300 K": [0.012, 0.12, 1.5, 24], "600 K": [0.14, 0.19, 1.7, 24], "900 K": [0.84, 0.79, 2.1, 23]}}, "undoped_seebeck_coefficient_microvolt_per_K": {"300 K": -97, "600 K": -15, "900 K": 11}, "undoped_seebeck_coefficient_with_scattering_by_density_of_states_microvolt_per_K": {"300 K": -278, "600 K": -75, "900 K": -9}, "undoped_seebeck_coefficient_by_axis_microvolt_per_K": {"best conducting": {"300 K": 129, "600 K": 114, "900 K": 88}, "second": {"300 K": -359, "600 K": -170, "900 K": -75}, "third": {"300 K": -417, "600 K": -236, "900 K": -140}}, "undoped_conductivity_over_relaxation_time_1e18_per_ohm_m_s": {"300 K": 0.012, "600 K": 0.54, "900 K": 2.7}, "undoped_conductivity_over_relaxation_time_by_axis_1e18_per_ohm_m_s": {"best conducting": {"300 K": 0.02, "600 K": 0.92, "900 K": 4.7}, "second": {"300 K": 0.013, "600 K": 0.55, "900 K": 2.7}, "third": {"300 K": 0.003, "600 K": 0.15, "900 K": 0.85}}, "undoped_carriers_of_each_sign_per_cm3": {"300 K": 3.8e+16, "600 K": 2.2e+18, "900 K": 1.4e+19}, "fermi_level_below_the_valence_band_top_eV": {"300 K": [-0.06, 0.01, 0.12, 0.35], "600 K": [-0.13, -0.06, 0.09, 0.33], "900 K": [-0.14, -0.11, 0.03, 0.3]}, "conductivity_mass_in_electron_masses": {"300 K": [0.23, 0.23, 0.24, 0.33], "600 K": [0.24, 0.24, 0.26, 0.35], "900 K": [0.28, 0.28, 0.29, 0.38]}, "seebeck_mass_in_electron_masses": {"300 K": [0.64, 0.66, 0.76, 1.4], "600 K": [0.79, 0.8, 0.9, 1.4], "900 K": [0.98, 0.99, 1.1, 1.4]}, "highest_power_factor_over_relaxation_time_1e10_W_per_m_K2_s": {"300 K": 16, "600 K": 53, "900 K": 96}, "doping_at_that_power_factor_per_cm3": {"300 K": 6e+20, "600 K": 7e+20, "900 K": 8e+20}, "seebeck_coefficient_at_that_power_factor_microvolt_per_K": {"300 K": 53, "600 K": 91, "900 K": 122}, "with_a_coefficient_of_at_least_100_microvolt_per_K": {"highest_power_factor_over_relaxation_time_1e10_W_per_m_K2_s": {"300 K": 11, "600 K": 53}, "doping_at_that_power_factor_per_cm3": {"300 K": 1e+20, "600 K": 6e+20}, "seebeck_coefficient_at_that_power_factor_microvolt_per_K": {"300 K": 100, "600 K": 101}}, "gap_of_these_bands_eV": 0.27}, "ground_state": {"method": "r²SCAN", "program": "dft", "energy_above_hull_meV_per_atom": 36, "magnetic_order": "none"}, "notes_on_the_results": {"notes": ["The undoped crystal's own electrons and holes change the coefficient by 10 μV/K or more up to 10¹⁹ per cm³ at 600 K and up to 10²⁰ at 900 K, and the second set's often at heavier doping and lower temperature too. Those values hang on the gap, and on giving electrons and holes the same relaxation time. r²SCAN usually makes a gap too narrow. HSE06 gives these bands a gap of 0.46 eV.", "The bands have a gap of 0.27 eV, against a gap of 0.26 eV without spin–orbit coupling.", "Within 0.3 eV of their top, the valence bands have maxima at a point near k = (0.6, 0, −0.32) (2 valleys, in one spin–orbit branch), at a point near k = (0.62, 0, −0.32) (2 valleys, in one spin–orbit branch, 0.04 eV lower), at a point near k = (0.46, 0.46, −0.44) (4 valleys, in one spin–orbit branch, 0.15 eV lower), at a point near k = (0.01, 0.58, 0) (2 valleys, in one spin–orbit branch, 0.19 eV lower) and further off at other points. Here k is in the reciprocal axes of the conventional cell. Valleys with a barrier of under 15 meV between them count as one. Where the coupling parts the spins, a valley that is named for a point may lie beside it.", "The undoped values hang on the gap, and the coefficient above all on the assumption that electrons and holes have the same relaxation time. At 900 K the two sets disagree even in its sign, so the bands alone don't settle it. At 300 K they hold only for a perfect crystal, since a real one's defects can outnumber so few carriers.", "The values without an axis are for grains of all orientations side by side. In so low a symmetry the axes are the conductivity's principal ones, which are found anew at each doping and temperature. It can conduct under 5% as well along the third as it does at best, so the coefficient there is of little use, and a few carriers of the other sign can set it.", "The highest power factor is sought among the dopings of 10¹⁷ to 10²¹ per cm³ that give the coefficient the carriers' own sign, and leave the Fermi level within 0.5 eV of the gap. At 300 and 600 K its coefficient is under 100 μV/K in size, so the carriers' own conduction of heat would leave a poor thermoelectric.", "The remaining notes are on the crystal's structure and ground state.", "The crystal lies 36 meV per atom above another structure of this formula, one from our own calculations in space group Cc.", "In r²SCAN, a gap as narrow as this crystal's is often half the real one, or less."]}, "run_times": {"this_property": ["r²SCAN+SOC single point with band energies, 3 runs (6 atoms, 144 k-points): from 22 s (bands at 88 k-points) to 44 s (bands at 296 k-points) on 16 vCPUs (AMD EPYC), summing to 97 s.", "BoltzTraP2, band interpolation and Boltzmann transport (6 atoms, 8 bands, 611 irreducible k-points): 11 s on 4 vCPUs (AMD EPYC).", "BoltzTraP2, band interpolation and search for valleys (6 atoms, 8 bands, 611 irreducible k-points): 7 s on 4 vCPUs (AMD EPYC).", "Together these used 27 vCPU-minutes."]}}